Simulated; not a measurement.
{"formula": "SmPd2Al3", "space_group": "P6/mmm", "property": "relaxed structure and ground state", "method": {"name": "rev-vdW-DF2", "program": "VASP 6.6.1", "in_general": "The crystal is relaxed with density functional theory in VASP, a plane-wave PAW code, using rev-vdW-DF2, a nonlocal van der Waals functional, with spin. DFT starts from a learned potential's guess (PET-MAD or PET-OMat) where that lies near the starting structure, and from the starting structure too where the guess goes far. A few collinear magnetic orders are tried wherever a moment survives, and the relaxation keeps the starting symmetry unless such an order lowers it. All this is at 0 K, for perfectly ordered crystals, without zero-point energy, spin–orbit coupling or a Hubbard U. VASP gives the energies, forces and stresses, and our own optimiser moves the atoms and the cell, with the stress corrected for the finite cutoff.", "caveats": ["Holding 4f in the core can leave false steps in formation energy against La and Lu, which keep it in the valence. We haven't measured them in rev-vdW-DF2. A frozen 4f shell overstates the lanthanides' contraction. In our r²SCAN tests against measured cells, insulators' volumes were typically 2% too large with Pr or Nd and 1 to 2% too small with Dy to Tm, against 0.5% too large with Y, La or Lu.", "Our PAW files hold the 4f electrons of Sm in the core, as those of a trivalent ion, so its 4f moments and levels are left out unless a method treats that shell by name."]}, "notes": ["Sm is calculated as trivalent, with its 4f electrons held in the core, so their moment and levels are left out.", "Holding 4f in the core can leave false steps in formation energy against La and Lu, which keep it in the valence. We haven't measured them in rev-vdW-DF2. A frozen 4f shell overstates the lanthanides' contraction. In our r²SCAN tests against measured cells, insulators' volumes were typically 2% too large with Pr or Nd and 1 to 2% too small with Dy to Tm, against 0.5% too large with Y, La or Lu."], "structure": {"cell": {"a": 5.409, "c": 4.219}, "sites": [["Sm", "1a", 0, 0, 0], ["Pd", "2c", "1/3", "2/3", 0], ["Al", "3g", 0.5, 0, 0.5]], "relaxed_in": "rev-vdW-DF2", "starting_structure": "a measured one from the Crystallography Open Database", "before_relaxation": {"space_group": "P6/mmm", "cell": {"a": 5.413, "c": 4.2}, "sites": [["Sm", "1a", 0, 0, 0], ["Pd", "2c", "1/3", "2/3", 0], ["Al", "3g", 0.5, 0, 0.5]]}}, "values": {"volume_Å3_per_atom": 17.82, "density_g_per_cm3": 6.9, "formation_energy_eV_per_atom": -0.858, "band_gap_eV": 0.0, "magnetic_order_without_4f_moments": "none"}, "measured": ["Measured at an unlisted temperature: a = 5.413 Å and c = 4.200 Å (Physik (Berlin) 186, 661, 1993; COD 1522065). The relaxed volume is 0.3% larger."], "notes_on_the_results": {"notes": ["Relaxed SmPd₂Al₃: space group P6/mmm, 6 atoms in the primitive cell, 17.82 Å³ per atom, 6.90 g/cm³", "Neighbours: Sm has 6 Pd at 3.12 Å and 12 Al at 3.43 Å. Pd has 6 Al at 2.62 Å, 3 Sm at 3.12 Å and 3 Pd at 3.12 Å. Al has 4 Pd at 2.62 Å, 4 Al at 2.70 Å and 4 Sm at 3.43 Å [icosahedron].", "Formation energy: −0.858 eV per atom, from rhombohedral Sm (space group R-3m), fcc Pd (space group Fm-3m, ferromagnetic in rev-vdW-DF2, unlike the real metal) and fcc Al (space group Fm-3m).", "Magnetism: no moments. No lower state came from starting with parallel spins. Sm's 4f moment is left out, since its 4f electrons are held in the core.", "Band gap (rev-vdW-DF2): none, so it is a metal. The density of states at the Fermi level, averaged over about 0.1 eV, is 0.44 per eV per atom."]}, "run_times": {"this_calculation": ["The learned potential PET-OMat, first guess at the structure, which DFT may not use (6 atoms): 8 s on 4 vCPUs (AMD EPYC).", "VASP, rev-vdW-DF2 single point, 4 runs (6 atoms): from 20 s (288 k-points, light settings) to 36 s (640 k-points) on 16 vCPUs (AMD EPYC), summing to 1.8 min.", "The learned potential PET-OMat, finite-difference Hessian to precondition DFT's relaxation, 2 runs (6 atoms): 9 to 10 s each on 4 vCPUs (AMD EPYC).", "VASP, rev-vdW-DF2 relaxation, 2 runs (6 atoms, 3 steps): 61 s (252 k-points) and 2.5 min (640 k-points) on 16 vCPUs.", "VASP, rev-vdW-DF2 single point with band energies (6 atoms, 640 k-points, bands at 116 k-points): 52 s on 16 vCPUs (AMD EPYC).", "Together these used 1.7 vCPU-hours."]}}